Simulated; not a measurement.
{"formula": "Cs4SrSn3Te9", "space_group": "R3", "property": "electric field gradients and quadrupole couplings", "method": {"name": "r²SCAN+rVV10", "program": "dft", "known_error": "In our tests on 74 crystals, 83 quadrupole couplings of various elements lay typically 10% from the measured ones, and within 25% four times in five, though small ones can be far off."}, "notes": ["The gradients are for atoms at rest. Vzz is the tensor's principal value of largest size. A coupling is the size of eQVzz/h, for the isotope's tabulated quadrupole moment Q (Stone, IAEA, INDC(NDS)-0833, 2021). A site's number counts its element's sites in the structure's order.", "Spin–orbit coupling is left out, which can move the gradients at and beside Sn and Te. In our tests it moved some heavy elements' by next to nothing, and Bi's in Bi₂Se₃ by over half.", "The remaining notes are on the crystal's structure and ground state.", "The gap in r²SCAN+rVV10 is typically 20 to 30% too narrow, by our tests."], "caution": "Some of these results are doubtful; see the notes after them.", "values": {"sites": {"Cs1": {"Vzz_1e21_V_per_m2": -4.47, "asymmetry": 0.0, "Vzz_axis": "along c", "isotope": "133Cs", "quadrupole_coupling_size_MHz": 0.371, "highest_NQR_line_MHz": 0.079}, "Cs2": {"Vzz_1e21_V_per_m2": 2.36, "asymmetry": 0.72, "Vzz_axis": "at 62° to its shortest bond (to Te)", "isotope": "133Cs", "quadrupole_coupling_size_MHz": 0.196, "highest_NQR_line_MHz": 0.04}, "Sr": {"Vzz_1e21_V_per_m2": -1.24, "asymmetry": 0.0, "isotope": "87Sr", "quadrupole_coupling_size_MHz": 9.18, "highest_NQR_line_MHz": 1.53}, "Sn": {"Vzz_1e21_V_per_m2": 8.19, "asymmetry": 0.84}, "Te1": {"Vzz_1e21_V_per_m2": 59.7, "asymmetry": 0.06}, "Te2": {"Vzz_1e21_V_per_m2": -49.9, "asymmetry": 0.4}, "Te3": {"Vzz_1e21_V_per_m2": 57.1, "asymmetry": 0.16}}}, "structure": {"cell": {"a": 15.466, "c": 10.424}, "sites": [["Cs", "3a", 0, 0, 0], ["Cs", "9b", 0.0067, 0.4455, 0.301], ["Sr", "3a", 0, 0, 0.4497], ["Sn", "9b", 0.0164, 0.5724, 0.9097], ["Te", "9b", 0.0228, 0.1932, 0.2813], ["Te", "9b", 0.0292, 0.5919, 0.6436], ["Te", "9b", 0.1686, 0.1141, 0.6812]], "relaxed_in": "r²SCAN+rVV10", "starting_structure": "a guess, made by putting other elements into another crystal's structure, and relaxing or resizing it with learned potentials"}, "ground_state": {"method": "r²SCAN+rVV10", "program": "dft", "energy_above_hull_meV_per_atom": 0, "magnetic_order": "none"}, "notes_on_the_results": {"notes": ["Where the asymmetry is near 1, Vzz's sign and axis say little."]}, "run_times": {"this_property": ["r²SCAN+rVV10 single point with electric field gradients (17 atoms, 4×4×4 k-mesh): 27 s on 16 vCPUs (Intel Xeon)."]}}